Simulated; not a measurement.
{"material": "amorphous SiO₂/largely crystalline HfO₂ with an oxide layer of 75% Al and 25% Sr", "family": "dipole layers between amorphous silica and largely crystalline hafnia", "design": {"dopant": "Al", "codopant": "Sr", "share": 25}, "added_cations_1e14_per_cm2": {"Al": 5.44, "Sr": 1.81}, "method": "Learned potentials made this structure. NEP89 quenched the two films, and PET-MAD relaxed them, and then, with every mass set to 25 u, melted the middle of the stack at 5000 K, held it at 3200 K for 4.5 ps, cooled it to 1400 K in 9 ps and then to 100 K, and relaxed it. r²SCAN at 500 eV (PAW, Γ point, dipole correction) then relaxed it for up to 12 steps, towards 0.12 eV/Å. Atoms tagged 0 stayed where the potentials put them, and those tagged 2 moved as one body. The undoped stacks' and crystalline oxides' values were calculated beforehand in the DFT code, with the same PAW files. A threshold shift is the vacuum step of a blank, which is the same stack with a layer of HfO₂, less this stack's.", "check_against_measurements": "This method missed its check: for six elements, differences between mean shifts were 0.32 V off, where 0.25 was allowed and predicting no change gives 0.44. That supports a large change's direction, and not its size. The other quantities are unchecked. Measured with Al alone, in other stacks: +40 mV for each 10¹⁴/cm² (Suarez-Segovia et al., IEEE Electron Device Letters), and +0.12 V for 0.56 nm of its oxide (Zheng et al., IEEE Transactions on Electron Devices, 2022). Measured with Sr alone, in other stacks: the most negative of five caps of unknown dose (Kirsch et al., Applied Physics Letters, 2008), whose shifts were 0.25 to 0.6 V in size (Sivasubramani et al., VLSI Symposium 2007).", "limits": "There is no silicon channel, gate metal or fixed charge, and the layer was put at the interface by hand. The potentials have no explicit long-range electrostatics. PET-MAD's energies favour large dipoles more than r²SCAN's do, so it probably exaggerates differences between layers. The slab's free faces can set its gap. The melt's height is fixed by an assumed volume for each oxide, which the added thickness mostly repeats.", "note": "This is one small glass. Its step scatters from glass to glass by 0.6 to 1.2 V, depending on the layer, so only the mean of many is a prediction. A state's shares are as the DFT code divides it among the atoms, and another division would give other shares.", "zero_of_the_shifts": "The blank only adds HfO₂ to HfO₂, which should shift nothing, yet its vacuum step lies 0.26 ± 0.05 V from that of the stack with no layer, for an unknown cause. So the zero of these shifts is unsure by about that much, and those from the blank were mostly more negative than the measured ones. This layer's mean shift is negative from the blank and positive from the stack with no layer, so the calculation doesn't show which way it moves a threshold.", "threshold_shift_of_all_cells_V": {"mean": -0.218, "standard_error": 0.081, "cells": 128, "mean_from_the_stack_with_no_layer": 0.046}, "r2SCAN": {"vacuum_step_hafnia_less_silica_eV": -2.198, "slab_gap_eV": 4.168, "highest_filled_state_shares": {"O": 0.95, "Si": 0.01, "Hf": 0.02, "Al": 0.02, "Sr": 0.0}, "lowest_empty_state_shares": {"O": 0.39, "Si": 0.0, "Hf": 0.61, "Al": 0.0, "Sr": 0.0}, "threshold_shift_V": 0.34, "largest_force_left_eV_per_angstrom": 0.081, "dopants": {"Al": {"effective_coordination_number": 4.26, "oxygen_bond_angstrom": 1.797, "share_of_its_oxygens_on_Si": 0.43, "share_of_its_oxygens_on_Hf": 0.62}, "Sr": {"effective_coordination_number": 4.29, "oxygen_bond_angstrom": 2.571, "share_of_its_oxygens_on_Si": 0.62, "share_of_its_oxygens_on_Hf": 0.5}}, "Si_O_Si_bridges": 42, "oxygens_on_one_Si": 12, "O_O_bonds": 0}, "structure_from_the_learned_potentials": {"cell_angstrom": [10.5, 10.5, 29.0], "elements": "O O Si O Si O O O O O Si Si O O O O O O O Si O O Si O O O O O Si O O O O Si O Si O Si O O Si O O O Si O O O Si O Si Si Si Si Si O O O O O O O O O Si Si Si Si O Si O Si Hf O O O Hf Hf O O O O O O Hf Hf O O O O O O O O O O O O O O O Hf Hf O O Hf Hf O O Hf Hf O O O Hf O O Hf Hf Hf O Hf O O O O O Hf O O Hf Hf O Hf O O O O Hf Hf O O Hf Hf O Al O O O O Al Al O Sr O Al O O O O Al Al Sr", "tags": "0001001101111000001110110011010100000101011001001011111111001111100000001122122121212221211112212222221121111222212211221121211222112111121211121111111111111111111", "positions_angstrom": [[3.497, 2.172, 6.522], [4.709, 10.22, 8.849], [0.591, 2.062, 8.884], [7.361, 2.546, 9.377], [2.102, 1.363, 6.532], [1.678, 7.81, 5.425], [0.982, 2.111, 10.456], [3.081, 3.497, 11.54], [9.574, 1.588, 8.541], [8.605, 0.931, 10.947], [7.032, 4.002, 9.96], [9.81, 5.003, 11.386], [5.79, 4.058, 11.032], [1.025, 2.388, 5.867], [9.637, 4.157, 6.615], [4.038, 8.484, 6.076], [7.383, 0.137, 8.491], [5.687, 0.768, 6.682], [4.58, 8.37, 11.009], [4.338, 4.582, 11.554], [0.001, 5.926, 10.236], [10.448, 8.305, 9.157], [4.502, 0.962, 9.881], [8.443, 4.428, 10.689], [1.365, 6.654, 7.805], [8.922, 6.267, 8.236], [8.283, 7.355, 10.512], [2.302, 7.79, 10.08], [2.509, 8.99, 6.182], [7.014, 0.778, 13.092], [2.26, 10.498, 5.657], [3.301, 0.222, 10.818], [4.19, 7.248, 8.453], [8.236, 1.189, 9.359], [9.948, 6.637, 5.89], [6.011, 10.142, 7.824], [7.526, 5.428, 6.196], [3.853, 7.295, 10.032], [5.747, 3.474, 6.597], [4.628, 10.244, 13.024], [4.978, 2.168, 7.137], [9.424, 6.088, 12.538], [8.558, 2.883, 12.995], [4.911, 2.234, 8.78], [9.001, 5.64, 6.744], [8.633, 8.669, 12.669], [5.216, 6.1, 6.557], [1.629, 1.094, 8.081], [8.428, 1.351, 12.529], [0.963, 3.523, 8.244], [3.692, 9.468, 11.884], [9.511, 7.013, 9.52], [5.479, 1.121, 12.726], [1.572, 2.857, 11.79], [8.224, 7.196, 12.158], [3.882, 5.785, 10.567], [4.435, 5.272, 13.032], [9.537, 0.618, 13.504], [6.573, 4.87, 8.65], [2.074, 9.091, 7.735], [9.791, 10.271, 17.758], [5.518, 1.314, 11.094], [0.018, 5.184, 17.737], [4.847, 2.315, 13.565], [9.455, 6.069, 15.7], [6.244, 4.941, 7.043], [4.938, 7.596, 7.085], [1.471, 7.997, 8.73], [6.199, 8.6, 7.357], [1.042, 6.544, 6.206], [1.518, 5.007, 5.922], [0.704, 3.779, 6.642], [9.684, 9.176, 19.462], [5.934, 6.916, 15.27], [6.343, 6.53, 21.76], [9.843, 4.007, 21.57], [6.152, 3.893, 19.448], [8.092, 5.415, 22.052], [8.088, 9.294, 23.506], [8.083, 10.356, 19.854], [6.342, 4.006, 21.568], [8.126, 4.977, 19.671], [2.842, 6.53, 21.762], [0.514, 6.599, 15.619], [4.592, 5.416, 22.052], [1.091, 0.168, 22.038], [8.095, 6.855, 23.572], [4.339, 2.803, 19.216], [9.841, 1.287, 21.752], [2.858, 0.186, 17.862], [6.377, 7.66, 17.647], [1.512, 1.901, 13.088], [4.621, 5.164, 20.043], [4.59, 9.295, 23.51], [4.592, 6.854, 23.575], [1.133, 5.216, 20.011], [6.339, 9.258, 21.557], [4.59, 4.041, 23.521], [9.842, 6.533, 21.75], [4.59, 1.599, 23.567], [9.842, 9.261, 21.555], [6.343, 8.005, 23.143], [4.677, 6.267, 16.858], [4.613, 10.477, 19.896], [2.842, 9.256, 21.556], [9.302, 9.222, 14.42], [10.091, 4.031, 19.234], [8.531, 6.559, 17.001], [3.007, 5.45, 17.947], [1.091, 5.415, 22.051], [9.842, 8.003, 23.137], [1.093, 4.042, 23.523], [1.091, 1.599, 23.569], [8.112, 7.798, 19.439], [2.842, 8.004, 23.143], [2.841, 1.282, 21.751], [0.715, 9.756, 14.721], [4.79, 1.242, 18.056], [9.842, 2.749, 23.15], [6.341, 2.748, 23.149], [8.06, 2.01, 15.805], [0.826, 1.198, 17.899], [8.09, 4.041, 23.525], [8.687, 7.254, 14.815], [2.84, 4.006, 21.567], [4.342, 8.064, 19.115], [4.727, 1.978, 16.267], [4.59, 0.166, 22.036], [1.087, 6.854, 23.573], [6.341, 1.282, 21.754], [8.042, 0.995, 17.427], [2.866, 4.196, 19.503], [8.091, 1.599, 23.571], [2.836, 9.299, 19.411], [0.98, 10.448, 19.866], [1.428, 2.842, 18.943], [1.143, 8.094, 18.742], [1.09, 9.294, 23.509], [1.463, 6.598, 17.444], [8.091, 0.169, 22.037], [6.246, 10.328, 17.794], [6.853, 6.559, 12.654], [6.205, 8.992, 19.304], [2.842, 2.748, 23.146], [4.303, 4.762, 15.667], [8.146, 3.37, 14.659], [6.553, 4.155, 14.582], [6.21, 5.203, 17.958], [2.69, 8.678, 12.858], [9.251, 4.593, 15.198], [5.036, 3.244, 15.065], [5.968, 5.731, 13.899], [0.544, 4.135, 12.016], [3.129, 9.73, 15.176], [0.932, 1.559, 15.978], [0.606, 1.037, 14.318], [6.707, 2.229, 18.468], [9.519, 2.272, 18.341], [7.951, 9.466, 15.884], [3.051, 7.442, 16.281], [7.338, 7.773, 16.077], [7.575, 6.351, 18.464], [2.143, 6.459, 13.613]]}, "structure_after_r2SCAN": {"cell_angstrom": [10.5, 10.5, 29.0], "elements": "O O Si O Si O O O O O Si Si O O O O O O O Si O O Si O O O O O Si O O O O Si O Si O Si O O Si O O O Si O O O Si O Si Si Si Si Si O O O O O O O O O Si Si Si Si O Si O Si Hf O O O Hf Hf O O O O O O Hf Hf O O O O O O O O O O O O O O O Hf Hf O O Hf Hf O O Hf Hf O O O Hf O O Hf Hf Hf O Hf O O O O O Hf O O Hf Hf O Hf O O O O Hf Hf O O Hf Hf O Al O O O O Al Al O Sr O Al O O O O Al Al Sr", "tags": "0001001101111000001110110011010100000101011001001011111111001111100000001122122121212221211112212222221121111222212211221121211222112111121211121111111111111111111", "positions_angstrom": [[3.497, 2.172, 6.522], [4.709, 10.22, 8.849], [0.591, 2.062, 8.884], [7.371, 2.548, 9.381], [2.102, 1.363, 6.532], [1.678, 7.81, 5.425], [0.958, 2.107, 10.45], [3.086, 3.495, 11.433], [9.574, 1.588, 8.541], [8.602, 0.879, 10.924], [7.044, 4.005, 9.947], [9.82, 5.012, 11.343], [5.799, 4.056, 11.009], [1.025, 2.388, 5.867], [9.637, 4.157, 6.615], [4.038, 8.484, 6.076], [7.383, 0.137, 8.491], [5.687, 0.768, 6.682], [4.578, 8.386, 10.982], [4.334, 4.578, 11.48], [0.026, 5.931, 10.206], [10.448, 8.305, 9.157], [4.52, 0.974, 9.852], [8.457, 4.449, 10.652], [1.365, 6.654, 7.805], [8.922, 6.267, 8.236], [8.291, 7.363, 10.467], [2.296, 7.788, 10.083], [2.509, 8.99, 6.182], [7.015, 0.721, 13.074], [2.26, 10.498, 5.657], [3.296, 0.28, 10.779], [4.19, 7.248, 8.453], [8.236, 1.189, 9.359], [9.948, 6.637, 5.89], [6.011, 10.142, 7.824], [7.526, 5.428, 6.196], [3.85, 7.304, 10.016], [5.747, 3.474, 6.597], [4.621, 10.257, 12.962], [4.978, 2.168, 7.137], [9.442, 6.11, 12.483], [8.499, 2.875, 12.868], [4.911, 2.234, 8.78], [9.001, 5.64, 6.744], [8.768, 8.707, 12.552], [5.216, 6.1, 6.557], [1.629, 1.094, 8.081], [8.404, 1.324, 12.483], [0.963, 3.523, 8.244], [3.676, 9.508, 11.809], [9.523, 7.016, 9.498], [5.506, 1.109, 12.652], [1.587, 2.88, 11.733], [8.253, 7.236, 12.106], [3.873, 5.783, 10.505], [4.397, 5.302, 12.937], [9.539, 0.642, 13.46], [6.573, 4.87, 8.65], [2.074, 9.091, 7.735], [9.768, 10.313, 17.486], [5.585, 1.26, 11.03], [-0.037, 5.204, 17.404], [4.879, 2.371, 13.381], [9.383, 6.119, 15.494], [6.244, 4.941, 7.043], [4.938, 7.596, 7.085], [1.471, 7.997, 8.73], [6.199, 8.6, 7.357], [1.042, 6.544, 6.206], [1.518, 5.007, 5.922], [0.704, 3.779, 6.642], [9.64, 9.199, 19.163], [5.832, 7.021, 15.075], [6.282, 6.578, 21.447], [9.782, 4.055, 21.257], [6.084, 3.936, 19.148], [8.031, 5.463, 21.739], [8.027, 9.342, 23.193], [8.024, 10.412, 19.524], [6.282, 4.054, 21.255], [8.074, 5.036, 19.401], [2.781, 6.577, 21.448], [0.404, 6.757, 15.366], [4.531, 5.464, 21.739], [1.03, 0.215, 21.725], [8.034, 6.903, 23.259], [4.268, 2.868, 18.924], [9.78, 1.334, 21.439], [2.794, 0.233, 17.588], [6.332, 7.704, 17.429], [1.562, 1.93, 13.025], [4.558, 5.231, 19.729], [4.529, 9.343, 23.197], [4.531, 6.902, 23.262], [1.066, 5.3, 19.695], [6.278, 9.306, 21.243], [4.529, 4.089, 23.208], [9.781, 6.58, 21.437], [4.529, 1.647, 23.254], [9.781, 9.309, 21.241], [6.282, 8.052, 22.829], [4.609, 6.341, 16.661], [4.543, 10.511, 19.606], [2.781, 9.304, 21.243], [9.374, 9.228, 14.331], [10.031, 4.084, 18.929], [8.495, 6.637, 16.8], [2.913, 5.503, 17.665], [1.03, 5.463, 21.738], [9.781, 8.051, 22.824], [1.032, 4.089, 23.21], [1.03, 1.646, 23.256], [8.062, 7.845, 19.206], [2.781, 8.052, 22.83], [2.78, 1.33, 21.437], [0.765, 9.83, 14.644], [4.721, 1.296, 17.785], [9.781, 2.796, 22.837], [6.28, 2.796, 22.835], [7.978, 2.084, 15.642], [0.768, 1.259, 17.678], [8.03, 4.089, 23.211], [8.555, 7.276, 14.609], [2.779, 4.053, 21.254], [4.26, 8.108, 18.784], [4.633, 2.026, 16.014], [4.529, 0.214, 21.723], [1.026, 6.902, 23.259], [6.28, 1.33, 21.441], [7.982, 1.006, 17.213], [2.798, 4.252, 19.203], [8.03, 1.647, 23.257], [2.768, 9.344, 19.11], [0.93, 10.496, 19.585], [1.348, 2.902, 18.715], [1.058, 8.146, 18.48], [1.029, 9.342, 23.196], [1.388, 6.66, 17.174], [8.03, 0.217, 21.724], [6.154, 10.36, 17.503], [6.845, 6.634, 12.536], [6.144, 9.056, 19.021], [2.781, 2.796, 22.833], [4.272, 4.81, 15.518], [8.09, 3.428, 14.497], [6.519, 4.239, 14.425], [6.184, 5.252, 17.684], [2.633, 8.747, 12.752], [9.218, 4.64, 14.996], [4.992, 3.323, 14.863], [5.929, 5.804, 13.745], [0.562, 4.158, 11.986], [3.166, 9.763, 15.024], [0.878, 1.725, 15.81], [0.614, 1.085, 14.211], [6.624, 2.249, 18.227], [9.451, 2.304, 18.119], [7.942, 9.507, 15.719], [2.966, 7.497, 16.054], [7.274, 7.835, 15.854], [7.521, 6.405, 18.23], [2.026, 6.509, 13.341]]}, "run_times": ["melt and quench of 2 cells with the learned potential PET-MAD, 64 runs (163 atoms): 3,071 to 5,896 s each on 4 vCPUs (AMD EPYC, Intel Xeon).", "r²SCAN relaxation, 128 runs (163 atoms): 116 to 960 s each on 16 vCPUs (AMD EPYC, Intel Xeon).", "HSE06 single point, 4 runs (163 atoms): 497 to 855 s each on 16 vCPUs (AMD EPYC, Intel Xeon)."]}